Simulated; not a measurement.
{"material": "amorphous SiO₂/largely crystalline HfO₂ with an oxide layer of 75% Gd and 25% Mg", "family": "dipole layers between amorphous silica and largely crystalline hafnia", "design": {"dopant": "Gd", "codopant": "Mg", "share": 25}, "added_cations_1e14_per_cm2": {"Gd": 5.44, "Mg": 1.81}, "method": "Learned potentials made this structure. NEP89 quenched the two films, and PET-MAD relaxed them, and then, with every mass set to 25 u, melted the middle of the stack at 5000 K, held it at 3200 K for 4.5 ps, cooled it to 1400 K in 9 ps and then to 100 K, and relaxed it. r²SCAN in VASP at 420 eV (PAW, Γ point, dipole correction) then relaxed it for up to 12 steps, towards 0.12 eV/Å. Atoms tagged 0 stayed where the potentials put them, and those tagged 2 moved as one body. A threshold shift is the vacuum step of a blank, which is the same stack with a layer of HfO₂, less this stack's. The learned potential is poor for open 4f shells, so it melted Y in place of Gd, and only the DFT relaxation tells the two apart. There Gd is trivalent, with its 4f electrons held in the core, so their levels are left out of the gap. Our DFT code has no PAW file of Eu, Gd or Yb with 4f in the core, so VASP calculated these cells. The undoped ones are our DFT code's.", "check_against_measurements": "This method missed its check: for six elements, differences between mean shifts were 0.32 V off, where 0.25 was allowed and predicting no change gives 0.44. That supports a large change's direction, and not its size. The other quantities are unchecked. Measured with Gd alone, in other stacks: about −0.35 V from a cap of unknown dose, though +0.11 V without the gate's silicon overlayer (Caraveo-Frescas et al., Applied Physics Letters, 2012).", "limits": "There is no silicon channel, gate metal or fixed charge, and the layer was put at the interface by hand. The potentials have no explicit long-range electrostatics. PET-MAD's energies favour large dipoles more than r²SCAN's do, so it probably exaggerates differences between layers. The slab's free faces can set its gap. The melt's height is fixed by an assumed volume for each oxide, which the added thickness mostly repeats.", "note": "This is one small glass. Its step scatters from glass to glass by 0.6 to 1.2 V, depending on the layer, so only the mean of many is a prediction. A state's shares are of its weight inside VASP's PAW spheres, and another division would give other shares.", "zero_of_the_shifts": "The blank only adds HfO₂ to HfO₂, which should shift nothing, yet its vacuum step lies 0.26 ± 0.05 V from that of the stack with no layer, for an unknown cause. So the zero of these shifts is unsure by about that much, and those from the blank were mostly more negative than the measured ones.", "threshold_shift_of_all_cells_V": {"mean": -0.456, "standard_error": 0.075, "cells": 126, "mean_from_the_stack_with_no_layer": -0.186}, "r2SCAN": {"vacuum_step_hafnia_less_silica_eV": -0.815, "slab_gap_eV": 3.859, "highest_filled_state_shares": {"O": 0.94, "Si": 0.0, "Hf": 0.06, "Gd": 0.0, "Mg": 0.0}, "lowest_empty_state_shares": {"O": 0.24, "Si": 0.02, "Hf": 0.4, "Gd": 0.32, "Mg": 0.01}, "threshold_shift_V": -1.01, "largest_force_left_eV_per_angstrom": 0.227, "dopants": {"Gd": {"effective_coordination_number": 5.58, "oxygen_bond_angstrom": 2.295, "share_of_its_oxygens_on_Si": 0.44, "share_of_its_oxygens_on_Hf": 0.68}, "Mg": {"effective_coordination_number": 3.5, "oxygen_bond_angstrom": 1.983, "share_of_its_oxygens_on_Si": 0.43, "share_of_its_oxygens_on_Hf": 0.43}}, "Si_O_Si_bridges": 40, "oxygens_on_one_Si": 16, "O_O_bonds": 0}, "structure_from_the_learned_potentials": {"cell_angstrom": [10.5, 10.5, 29.0], "elements": "O Si O O O O O O Si Si O O O Si O O O Si O O Si O O O Si Si O Si Si Si Si O O O O O O Si Si O Si O Si O O O O O Si Si O O O Si O O O Si O O Si O Si O O Si Si O O O O O Hf O O O Hf O O O O O O O O O Hf O Hf O O O O O O O Hf O O O O O Hf O Hf O O O Hf O Hf Hf Hf O O O Hf O Hf Hf O O O Hf Hf O Hf O Hf O O Hf O O O Hf O Hf Hf Hf O Hf O O O O Gd O O Gd O O Mg Gd O Gd O O Gd Gd O Mg O", "tags": "1100001100011111010100011011000110001000100101011100010010010101011010002121112222112222121221221112211112122222121211112112212221221111121221111111111111111111111", "positions_angstrom": [[9.944, 4.108, 12.288], [0.707, 1.226, 9.439], [7.84, 9.416, 5.86], [8.157, 5.403, 7.649], [1.144, 0.239, 6.107], [3.814, 4.537, 5.847], [6.229, 8.945, 10.654], [6.6, 0.942, 9.937], [5.002, 1.686, 6.382], [2.759, 5.348, 6.81], [5.724, 2.92, 5.636], [3.206, 1.455, 12.141], [4.195, 10.459, 9.953], [3.041, 0.132, 11.089], [7.231, 4.721, 11.975], [5.141, 8.203, 13.062], [7.448, 3.324, 9.158], [8.663, 5.159, 12.635], [1.737, 1.59, 8.229], [7.028, 8.659, 15.648], [8.158, 5.497, 6.022], [0.932, 2.723, 5.909], [3.029, 6.828, 6.228], [9.409, 5.041, 9.855], [10.378, 7.722, 11.792], [9.995, 9.21, 8.912], [9.981, 8.569, 10.434], [10.002, 2.491, 11.888], [6.322, 9.556, 6.426], [4.019, 7.942, 6.844], [8.679, 4.283, 8.699], [5.45, 5.77, 10.133], [9.261, 6.523, 12.015], [1.177, 5.092, 6.709], [6.14, 9.698, 8.044], [0.122, 8.522, 5.864], [3.031, 9.473, 12.187], [4.744, 5.787, 8.706], [5.435, 4.437, 6.091], [9.903, 0.354, 8.962], [5.718, 4.654, 11.301], [5.652, 0.36, 5.766], [0.051, 3.935, 6.486], [2.386, 3.756, 13.309], [9.838, 3.474, 7.881], [5.39, 3.218, 10.535], [8.956, 8.503, 7.9], [1.6, 0.291, 10.413], [6.607, 9.948, 16.544], [6.177, 2.377, 9.335], [4.578, 7.365, 8.28], [5.369, 8.294, 6.012], [9.338, 4.465, 5.533], [6.289, 9.034, 12.291], [8.583, 6.984, 5.622], [2.973, 9.179, 6.753], [0.22, 2.476, 10.394], [1.333, 9.26, 6.71], [5.412, 1.902, 7.927], [0.61, 1.816, 12.887], [9.041, 8.372, 6.278], [5.99, 0.092, 12.751], [1.845, 1.586, 6.609], [10.464, 8.474, 13.231], [5.596, 4.886, 7.653], [2.146, 2.175, 13.216], [5.777, 10.086, 9.597], [3.397, 1.702, 6.199], [8.813, 0.137, 14.441], [3.217, 5.222, 8.392], [0.969, 8.95, 8.267], [6.674, 5.241, 5.392], [6.348, 7.625, 23.182], [1.805, 3.678, 18.339], [10.304, 5.887, 23.555], [2.651, 5.739, 19.857], [8.811, 8.735, 14.438], [6.0, 0.63, 15.573], [2.246, 9.383, 23.602], [5.051, 9.374, 23.551], [2.564, 4.128, 21.778], [10.345, 4.139, 21.592], [3.517, 9.406, 19.916], [8.122, 2.527, 15.598], [2.246, 5.877, 23.596], [7.82, 0.629, 21.791], [6.346, 0.626, 23.178], [7.492, 9.379, 23.608], [0.421, 5.246, 19.037], [10.351, 0.63, 21.595], [7.689, 7.539, 18.282], [10.296, 2.39, 23.546], [2.57, 0.628, 21.787], [2.494, 8.124, 17.365], [5.101, 7.62, 21.593], [7.823, 7.633, 21.797], [2.68, 7.718, 19.242], [0.613, 7.278, 19.027], [6.266, 1.578, 18.635], [5.094, 4.125, 21.585], [2.24, 2.382, 23.597], [5.339, 9.524, 17.481], [4.633, 0.505, 19.152], [9.178, 9.553, 19.692], [2.164, 2.329, 16.672], [10.353, 7.644, 21.602], [3.669, 3.687, 16.176], [7.817, 4.134, 21.785], [3.684, 5.877, 22.068], [7.487, 2.379, 23.597], [8.935, 5.883, 22.081], [1.096, 4.131, 23.175], [3.592, 3.999, 19.255], [5.1, 0.621, 21.59], [3.788, 1.434, 17.553], [5.049, 5.87, 23.547], [6.184, 7.652, 19.588], [10.017, 8.814, 16.329], [9.469, 8.232, 18.225], [9.128, 4.263, 16.014], [5.045, 2.378, 23.544], [10.216, 5.474, 17.256], [6.574, 5.864, 20.214], [1.102, 7.633, 23.185], [1.097, 0.632, 23.18], [5.363, 4.112, 18.5], [3.686, 9.378, 22.074], [7.492, 5.876, 23.606], [8.93, 2.383, 22.072], [5.634, 3.118, 14.396], [10.302, 9.391, 23.566], [3.681, 2.379, 22.067], [3.733, 2.204, 20.01], [2.62, 1.54, 14.647], [6.352, 9.715, 19.884], [4.064, 4.329, 14.264], [7.723, 4.23, 17.462], [6.342, 4.127, 23.173], [7.789, 0.555, 19.496], [8.939, 9.383, 22.086], [2.571, 7.63, 21.79], [7.368, 4.259, 19.428], [8.448, 2.44, 19.928], [9.108, 5.38, 19.796], [4.645, 5.06, 12.424], [8.632, 5.214, 14.266], [3.164, 7.436, 13.015], [7.715, 8.549, 12.832], [3.088, 8.882, 14.914], [9.634, 0.99, 16.206], [1.181, 0.56, 16.808], [1.274, 6.854, 11.587], [1.54, 9.264, 16.149], [4.17, 10.491, 13.991], [4.553, 7.11, 18.575], [5.779, 2.756, 16.69], [0.212, 2.977, 16.096], [7.958, 10.464, 17.426], [4.375, 7.702, 16.362], [7.234, 1.66, 13.713], [8.567, 1.91, 12.066], [0.418, 5.21, 10.888], [3.854, 6.222, 14.82]]}, "structure_after_r2SCAN": {"cell_angstrom": [10.5, 10.5, 29.0], "elements": "O Si O O O O O O Si Si O O O Si O O O Si O O Si O O O Si Si O Si Si Si Si O O O O O O Si Si O Si O Si O O O O O Si Si O O O Si O O O Si O O Si O Si O O Si Si O O O O O Hf O O O Hf O O O O O O O O O Hf O Hf O O O O O O O Hf O O O O O Hf O Hf O O O Hf O Hf Hf Hf O O O Hf O Hf Hf O O O Hf Hf O Hf O Hf O O Hf O O O Hf O Hf Hf Hf O Hf O O O O Gd O O Gd O O Mg Gd O Gd O O Gd Gd O Mg O", "tags": "1100001100011111010100011011000110001000100101011100010010010101011010002121112222112222121221221112211112122222121211112112212221221111121221111111111111111111111", "positions_angstrom": [[9.754, 3.898, 12.314], [0.706, 1.212, 9.412], [7.84, 9.416, 5.86], [8.157, 5.403, 7.649], [1.144, 0.239, 6.107], [3.814, 4.537, 5.847], [6.067, 8.768, 10.495], [6.541, 0.881, 9.954], [5.002, 1.686, 6.382], [2.759, 5.348, 6.81], [5.724, 2.92, 5.636], [3.098, 1.241, 11.983], [4.117, 10.4, 9.772], [2.978, -0.067, 10.922], [7.099, 4.56, 11.969], [5.05, 7.82, 12.912], [7.448, 3.324, 9.158], [8.54, 5.041, 12.565], [1.737, 1.59, 8.229], [6.795, 8.337, 15.325], [8.158, 5.497, 6.022], [0.932, 2.723, 5.909], [3.029, 6.828, 6.228], [9.442, 4.948, 9.893], [10.291, 7.505, 11.66], [9.995, 9.21, 8.912], [9.95, 8.485, 10.383], [9.89, 2.325, 11.801], [6.322, 9.556, 6.426], [4.019, 7.942, 6.844], [8.679, 4.283, 8.699], [5.375, 5.711, 10.163], [9.109, 6.394, 11.934], [1.177, 5.092, 6.709], [6.14, 9.698, 8.044], [0.122, 8.522, 5.864], [3.001, 9.216, 11.94], [4.744, 5.787, 8.706], [5.435, 4.437, 6.091], [9.903, 0.354, 8.962], [5.59, 4.552, 11.303], [5.652, 0.36, 5.766], [0.051, 3.935, 6.486], [2.141, 3.664, 12.757], [9.838, 3.474, 7.881], [5.339, 3.128, 10.504], [8.956, 8.503, 7.9], [1.517, 0.171, 10.328], [6.404, 9.667, 16.164], [6.189, 2.333, 9.325], [4.578, 7.365, 8.28], [5.369, 8.294, 6.012], [9.338, 4.465, 5.533], [6.105, 8.742, 12.131], [8.583, 6.984, 5.622], [2.973, 9.179, 6.753], [0.296, 2.484, 10.393], [1.333, 9.26, 6.71], [5.412, 1.902, 7.927], [0.468, 1.572, 12.79], [9.041, 8.372, 6.278], [5.72, -0.21, 12.548], [1.845, 1.586, 6.609], [10.395, 8.221, 13.127], [5.596, 4.886, 7.653], [1.994, 2.074, 12.885], [5.713, 10.031, 9.561], [3.397, 1.702, 6.199], [8.587, -0.218, 14.171], [3.217, 5.222, 8.392], [0.969, 8.95, 8.267], [6.674, 5.241, 5.392], [6.1, 7.078, 22.732], [1.436, 3.159, 18.052], [10.056, 5.339, 23.106], [2.726, 5.165, 19.395], [8.635, 8.373, 14.206], [5.866, 0.378, 15.193], [1.998, 8.835, 23.153], [4.803, 8.826, 23.102], [2.317, 3.58, 21.329], [10.097, 3.591, 21.142], [3.306, 8.924, 19.496], [8.022, 2.339, 15.066], [1.999, 5.329, 23.147], [7.572, 0.081, 21.341], [6.098, 0.078, 22.729], [7.244, 8.831, 23.159], [0.263, 4.704, 18.845], [10.103, 0.082, 21.145], [7.478, 6.958, 17.808], [10.048, 1.842, 23.096], [2.322, 0.08, 21.338], [2.335, 7.681, 17.005], [4.853, 7.072, 21.144], [7.575, 7.085, 21.348], [2.617, 7.178, 18.835], [0.6, 6.682, 18.811], [6.082, 1.134, 18.412], [4.846, 3.577, 21.136], [1.992, 1.834, 23.148], [5.067, 9.329, 17.038], [4.456, 0.037, 18.798], [8.906, 8.875, 19.238], [1.936, 1.986, 16.366], [10.105, 7.096, 21.153], [3.46, 3.504, 16.197], [7.569, 3.586, 21.336], [3.437, 5.329, 21.619], [7.24, 1.831, 23.147], [8.687, 5.335, 21.632], [0.849, 3.583, 22.726], [3.445, 3.44, 18.591], [4.852, 0.074, 21.141], [3.586, 1.168, 17.222], [4.802, 5.322, 23.098], [6.115, 7.112, 19.25], [9.8, 8.265, 16.098], [9.347, 7.404, 17.874], [9.004, 4.013, 15.758], [4.798, 1.83, 23.095], [9.96, 5.251, 17.077], [6.428, 5.326, 19.877], [0.855, 7.085, 22.736], [0.849, 0.084, 22.73], [5.329, 3.645, 18.185], [3.438, 8.83, 21.624], [7.244, 5.328, 23.157], [8.682, 1.835, 21.622], [5.367, 2.893, 14.158], [10.054, 8.843, 23.116], [3.433, 1.831, 21.618], [3.537, 1.747, 19.585], [2.617, 1.756, 14.365], [6.15, 9.186, 19.42], [3.726, 3.975, 14.128], [7.679, 3.647, 17.182], [6.095, 3.579, 22.724], [7.628, -0.003, 19.098], [8.691, 8.835, 21.636], [2.323, 7.083, 21.341], [7.171, 3.693, 19.132], [8.336, 1.878, 19.518], [8.902, 4.95, 19.442], [4.455, 4.87, 12.386], [8.508, 5.23, 14.191], [3.03, 7.1, 12.78], [7.577, 8.328, 12.584], [2.908, 8.577, 14.604], [9.421, 0.744, 15.863], [1.05, 0.196, 16.185], [1.144, 6.588, 11.431], [1.306, 8.777, 15.794], [3.943, 10.3, 13.86], [4.515, 6.736, 18.147], [5.742, 2.41, 16.375], [0.057, 2.743, 15.782], [7.724, 10.215, 17.014], [4.315, 7.363, 15.992], [7.025, 1.428, 13.302], [8.508, 1.631, 11.746], [0.517, 4.798, 10.902], [3.494, 5.85, 14.622]]}, "run_times": ["melt and quench of 2 cells with the learned potential PET-MAD, 64 runs (163 atoms): 2,871 to 4,697 s each on 4 vCPUs (AMD EPYC).", "r²SCAN relaxation in VASP, 126 runs (163 atoms): 988 to 4,144 s each on 16 vCPUs (AMD EPYC, Intel Xeon).", "HSE06 single point in VASP, 4 runs (163 atoms): 1,244 to 1,640 s each on 16 vCPUs (AMD EPYC, Intel Xeon)."]}